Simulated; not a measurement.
{"formula": "PbCO3", "space_group": "Pnma", "property": "relaxed structure and ground state", "method": {"name": "LAK", "program": "VASP 6.6.1", "in_general": "The crystal is relaxed with density functional theory in VASP, a plane-wave PAW code, using LAK, a meta-GGA functional, with spin. DFT starts from a learned potential's guess (PET-MAD or PET-OMat) where that lies near the starting structure, and from the starting structure too where the guess goes far. A few collinear magnetic orders are tried wherever a moment survives, and the relaxation keeps the starting symmetry unless such an order lowers it. All this is at 0 K, for perfectly ordered crystals, without zero-point energy, spin–orbit coupling, a Hubbard U or long-range dispersion forces. VASP gives the energies, forces and stresses, and our own optimiser moves the atoms and the cell, with the stress corrected for the finite cutoff.", "caveats": ["Spin–orbit coupling, which is left out, may narrow this gap. In our tests on 186 insulators with lead, pooled over methods from PBE and r²SCAN to hybrids and G₀W₀, it took 0.3 eV off the gap in the median, and up to 1.4."]}, "values": {"volume_Å3_per_atom": 13.98, "density_g_per_cm3": 6.35, "formation_energy_eV_per_atom": -1.574, "band_gap_eV": 3.87, "least_direct_gap_eV": 3.87, "magnetic_order": "none"}, "structure": {"cell": {"a": 6.191, "b": 5.225, "c": 8.646}, "sites": [["Pb", "4c", 0.2459, 0.25, 0.0832], ["C", "4c", 0.0861, 0.25, 0.7415], ["O", "4c", 0.0941, 0.25, 0.5923], ["O", "8d", 0.0881, 0.0361, 0.8163]], "relaxed_in": "LAK", "starting_structure": "a measured one from the Crystallography Open Database", "before_relaxation": {"space_group": "Pnma", "cell": {"a": 6.141, "b": 5.179, "c": 8.492}, "sites": [["Pb", "4c", 0.2456, 0.25, 0.083], ["C", "4c", 0.0872, 0.25, 0.7378], ["O", "4c", 0.0965, 0.25, 0.587], ["O", "8d", 0.0889, 0.0356, 0.814]]}}, "measured": ["Measured at an unlisted temperature: a = 6.141 Å, b = 5.179 Å and c = 8.492 Å (Chevrier et al., Zeitschrift für Kristallographie, 1992; COD 9008411). The relaxed volume is 3.5% larger. In the measured cell, the relaxed fractional coordinates put every atom within 0.05 Å of its measured place."], "notes_on_the_results": {"notes": ["Relaxed PbCO₃: space group Pnma, 20 atoms in the primitive cell, 13.98 Å³ per atom, 6.35 g/cm³", "Neighbours: Pb has 9 O at 2.64 to 2.80 Å. C has 3 O at 1.29 Å. O1 has 1 C at 1.29 Å and 3 Pb (1 at 2.64 and 2 at 2.80 Å). O2 has 1 C at 1.29 Å and 3 Pb (1 at 2.70, 1 at 2.71 and 1 at 2.74 Å). The shortest Pb–C distance is 3.12 Å.", "Formation energy: −1.574 eV per atom, from fcc Pb (space group Fm-3m), graphite (space group P6_3/mmc) and O₂ molecules.", "Magnetism: no moments survive from a start with parallel spins.", "Band gap (LAK): 3.87 eV, direct, at Γ. Spin–orbit coupling, which is left out, may narrow this gap. In our tests on 186 insulators with lead, pooled over methods from PBE and r²SCAN to hybrids and G₀W₀, it took 0.3 eV off the gap in the median, and up to 1.4."]}, "run_times": {"this_calculation": ["VASP, LAK single point (20 atoms, 24 k-points, spin-polarised, light settings): 5.0 min on 4 vCPUs (AMD EPYC).", "The learned potential PET-OMat, finite-difference Hessian to precondition DFT's relaxation, 2 runs (20 atoms): 10 s each on 4 vCPUs (AMD EPYC).", "VASP, LAK relaxation, 2 runs (20 atoms): 7.3 min (72 k-points, 3 steps) and 12 min (24 k-points, 8 steps) on 16 vCPUs (AMD EPYC).", "VASP, LAK single point with band energies (20 atoms, 36 k-points, bands at 76 k-points): 8.2 min on 16 vCPUs (AMD EPYC).", "Together these used 7.6 vCPU-hours."]}}